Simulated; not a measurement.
{"formula": "Sb", "space_group": "R-3m", "property": "dilute substitutional solute", "of": {"solute": "Ag"}, "method": {"name": "r²SCAN+rVV10 supercell, relaxed in a fixed cell and corrected for its strain", "program": "dft", "known_error": "In pure non-magnetic metals, plain r²SCAN missed 22 measured heats of solution by 0.13 eV on average and up to 0.5, 32 changes of volume by 0.6 Å³ and up to 3.8, with transition metals' the worst, and 18 bindings with a vacancy by 0.07 eV and up to 0.2, and all three heats at saturation were 0.3 to 0.7 eV too high."}, "notes": ["One atom of Ag took the place of one of Sb in a supercell of 50 atoms that repeats every 11.3 Å, and the atoms were relaxed in the fixed cell.", "No site between the atoms was calculated. Each relaxation kept its starting symmetry, so a lower form with less would have been missed. Zero-point motion and the entropy of vibrations are left out.", "The values leave out spin–orbit coupling."], "values": {"replaces": "Sb", "heat_of_solution_from_its_element_eV": 0.84, "heat_of_solution_at_saturation_eV": 0.84, "change_of_volume_Å3_per_solute_atom": -16.6}, "structure": {"cell": {"a": 4.327, "c": 11.343}, "sites": [["Sb", "6c", 0, 0, 0.2332]], "relaxed_in": "r²SCAN+rVV10", "starting_structure": "a measured one from the Crystallography Open Database"}, "ground_state": {"method": "r²SCAN+rVV10", "program": "dft", "energy_above_hull_meV_per_atom": 0, "magnetic_order": "none"}, "notes_on_the_results": {"notes": ["Its heat of solution is 0.84 eV, counted from fcc Ag (space group Fm-3m). None of the compounds of Ag that were calculated would form first, so the heat at saturation is the same. The higher that is, the less dissolves.", "Relaxing moves the nearest atoms: 6 Sb by 0.10 Å inwards on average. By the cell's stress and the host's bulk modulus, each atom of Ag would shrink the crystal by 16.6 Å³, or 54% of a mean atom's volume. For the fixed cell's strain, 0.02 eV has been taken off its energy there. The Ag has next to no moment."]}, "run_times": {"this_property": ["Choice of a supercell: 4 s on 16 vCPUs (Intel Xeon).", "r²SCAN+rVV10 single point, 3 runs (2 atoms, 3,125 k-points): 6 to 8 s each on 4 vCPUs (Intel Xeon), summing to 21 s.", "r²SCAN+rVV10 single point, 2 runs (50 atoms): 62 s (3×3×3 k-mesh, spin-polarised) and 74 s (5×5×5 k-mesh) on 16 vCPUs (AMD EPYC).", "r²SCAN+rVV10 relaxation in a fixed cell, 2 runs (50 atoms, 3×3×3 k-mesh): 63 s (5 steps) and 81 s (7 steps) on 16 vCPUs (AMD EPYC).", "Together these used 77 vCPU-minutes.", "Its runs, timed or not, include those on the perfect crystal, but not any shared ones behind its elements' energies and its competing phases."]}}